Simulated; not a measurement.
{"title": "Further dissociation, on bare Cu(111): first SiMe₃(NMe₂) dissociates at its bond to NMe₂; and in this step the fragment gives Me to the face", "sort": "further dissociation", "process": "Steps of this sort occur in an inhibitor's adsorption for area-selective deposition. These molecules and this surface are one of many combinations that were calculated for comparison, and need not be a working process.", "equation": "SiMe₃* → SiMe₂* + Me*", "notation": "A star marks what is bound to the surface. Me is methyl and NMe₂ is dimethylamido.", "surface": "bare Cu(111), carrying the product of SiMe₃(NMe₂) → SiMe₃* + NMe₂*. Its Si atom is bonded to three Cu of the face's own", "molecules": ["SiMe₃(NMe₂), (dimethylamino)trimethylsilane (DMATMS)"], "series": [{"series": "on several surfaces: first SiMe₃(NMe₂) dissociates at its bond to NMe₂; and in this step the fragment gives Me to the face", "what_changes": "the surface", "here": "bare Cu(111)"}], "method": {"slab": "The slab was cut from the bulk crystal, with 4 atomic layers. The lowest 2 are held at the bulk's places. The cell has r²SCAN+rVV10's own lattice constants. For this record DFT relaxed all but the 32 held atoms of the slab's 86 (Cu₆₄SiC₅H₁₅N), in a periodic cell of 10.07 by 10.07 Å at 120° (0.88 nm²) that is 22.5 Å high.", "dft": "Plane-wave PAW DFT in our DFT code, with a cutoff of 510 eV (around which the plane waves fade out), a 4×4 mesh of k-points shifted from Γ by 0.5 and 0.5 of a step, Gaussian smearing of 0.2 eV and a dipole correction. Structures were converged on r²SCAN+rVV10's own forces, to 0.03 eV/Å unless a doubt says otherwise, by our optimiser, in which a learned potential only chooses the next point. Each energy is then a single point with a search for lower electronic states, magnetic ones included. The values in rev-vdW-DF2 and RPBE are such single points on r²SCAN+rVV10's structures, and not those methods' own minima or saddles. RPBE has no dispersion term, so can put a state that dispersion binds, as it does a large adsorbed molecule, far too high.", "search": "Paths were searched with the potential PET-MAD (PET-MAD-S 1.6, learned from r²SCAN without spin), with D3(BJ) added. From 9 choices of reacting atoms it relaxed 218 poses with the bonds half made, tried to climb from 30 of them to saddles, and drove the bonds from 20 other starts, and found 47 paths, repeats included. The choices were of these sorts: towards a Cu atom bonded to nine Cu and one Si; towards a Cu atom bonded to nine Cu; towards a Cu atom bonded to nine Cu and one N. A second learned potential made 146 further searches for saddles. The path that is given began as the second potential's proposal. 7 of the lowest paths were then tried in DFT. The record gives one that runs downhill from the gas if there is one, and otherwise the lowest, preferring those without side reactions. Each saddle has a negative curvature in DFT, and was followed down on both sides. A lower path, or another reaction altogether, may exist.", "zero_point_terms": "They are harmonic, from the vibrations of 17 atoms at and around the reacting bonds, with all the others held. Each is for r²SCAN+rVV10's own states, and needn't suit a method whose value is between others.", "warnings": "The optimiser's points go through the program's interface for dynamics, which can warn of a trajectory's energy whenever the search jumps to an unrelated structure. A real change of electronic state at a given structure shows against its single point, and is then listed as a doubt."}, "known_errors": ["This sort of step hasn't been checked against measurements. Where 17 of our saddles' energies from the gas were set against experiments, mostly for small molecules on silicon and metals, r²SCAN+rVV10 was off by 0.38 eV on average (70% of their mean size), and too low in 16. On the same structures the error was 0.30 eV (55%) in rev-vdW-DF2, 0.28 eV (51%) in RPBE.", "In 97 random steps of this kind, searched with one potential, a second search with twice the tries found a path more than 0.1 eV lower, or one with no barrier, in 16, where barriers averaged 0.9 eV. Three slower ones hadn't ended, and neither search can find a mechanism that wasn't among its routes.", "On our structures, mostly of non-metals, VASP's single points repeated 133 of r²SCAN+rVV10's barriers to 0.008 eV on average (1% of their mean size), and 159 reaction energies to 0.012 eV (1%). A finer k-mesh moved such values by under 0.01 eV on average (under 1%), and by 0.17 eV at most.", "Energies are electronic ones, extrapolated to no smearing, with no zero-point, thermal or entropy terms and no spin–orbit coupling. They hold for this slab and coverage, and the slab's size wasn't varied for this case."], "reacting_bonds": {"site_and_mechanism": "towards a Cu atom bonded to nine Cu", "bonds_to_break": ["Si65–C70"], "pairs_that_the_search_drew_together": ["C70–Cu53"]}, "outcome": "One saddle was found on the path.", "values": [{"quantity": "barrier", "definition": "The energy of the saddle less that of the surface before the step.", "eV": {"r²SCAN+rVV10": 1.09, "rev-vdW-DF2": 1.12, "RPBE": 1.26}, "agreement": "The slab's 2 methods with dispersion span 0.03 eV, or 3% of r²SCAN+rVV10's value.", "zero_point_term_to_add_eV": {"r²SCAN+rVV10": -0.06}}, {"quantity": "reverse barrier", "definition": "The energy of the saddle less that of the path's end.", "eV": {"r²SCAN+rVV10": 0.36, "rev-vdW-DF2": 0.29, "RPBE": 0.32}, "agreement": "The slab's 2 methods with dispersion span 0.07 eV, or 19% of r²SCAN+rVV10's value.", "zero_point_term_to_add_eV": {"r²SCAN+rVV10": 0.02}}, {"quantity": "reaction energy", "definition": "The energy of the path's end less that of the surface before the step. It's negative where the step releases energy. The product is the minimum in which this path ends, and may not be the lowest.", "eV": {"r²SCAN+rVV10": 0.73, "rev-vdW-DF2": 0.83, "RPBE": 0.93}, "agreement": "The slab's 2 methods with dispersion agree on the sign, and span 0.10 eV, or 14% of r²SCAN+rVV10's value. RPBE, without dispersion, has the same sign as r²SCAN+rVV10.", "zero_point_term_to_add_eV": {"r²SCAN+rVV10": -0.08}}], "rate_constants": {"about": "log₁₀ of rates in s⁻¹ over one saddle at one site, by harmonic transition-state theory. Each takes its method's energies, and r²SCAN+rVV10's quantum vibrations of the atoms that the zero-point terms cover, with those under 50 cm⁻¹ raised to that. The spread is that of the methods with dispersion. It isn't the whole error, since tunnelling, other paths, anharmonic motion and the other atoms' entropy are left out. None is given where a barrier is too low for the theory, or from a molecule that the method binds by under 3kT. They haven't been checked against measurements, and aren't rates of growth or etching.", "tables": [{"of": "From the surface before the step over the saddle.", "rates": [{"celsius": 100, "log10_per_second": {"r²SCAN+rVV10": -1.3, "rev-vdW-DF2": -1.6, "RPBE": -3.5}, "spread_in_decades": 0.3}, {"celsius": 200, "log10_per_second": {"r²SCAN+rVV10": 1.7, "rev-vdW-DF2": 1.4, "RPBE": 0.0}, "spread_in_decades": 0.3}, {"celsius": 300, "log10_per_second": {"r²SCAN+rVV10": 3.7, "rev-vdW-DF2": 3.4, "RPBE": 2.2}, "spread_in_decades": 0.3}, {"celsius": 400, "log10_per_second": {"r²SCAN+rVV10": 5.1, "rev-vdW-DF2": 4.9, "RPBE": 3.8}, "spread_in_decades": 0.2}]}, {"of": "Backwards from the path's end over the saddle.", "rates": [{"celsius": 100, "log10_per_second": {"r²SCAN+rVV10": 7.2, "rev-vdW-DF2": 8.2, "RPBE": 7.7}, "spread_in_decades": 1.0}, {"celsius": 200, "log10_per_second": {"r²SCAN+rVV10": 8.3, "rev-vdW-DF2": 9.1, "RPBE": 8.7}, "spread_in_decades": 0.8}, {"celsius": 300, "log10_per_second": {"r²SCAN+rVV10": 9.0, "rev-vdW-DF2": 9.6, "RPBE": 9.3}, "spread_in_decades": 0.6}, {"celsius": 400, "log10_per_second": {"r²SCAN+rVV10": 9.5, "rev-vdW-DF2": 10.0, "RPBE": 9.8}, "spread_in_decades": 0.5}]}]}, "notes": ["A separate search over sites and conformers found no product of this equation alone that lies more than 0.05 eV below this path's."], "states": {"about": "All of these are r²SCAN+rVV10's, unless a key names another method. An atom's number is its place in the cell, and a bonded neighbour is any atom within about 1.3 times the sum of the covalent radii, which at a saddle can be a mere contact. Energies count from the surface before the step, with any arriving gas far away. An imaginary wavenumber is from DFT's curvature along a direction that the optimiser's model gave, so its size is a lower limit. A d band's centre is taken from 10 eV below the Fermi level to 5 eV above. The dipole is the whole cell's, and is positive where its positive end is on top.", "in_order": [{"state": "the surface before the step", "is": "a minimum", "energy_eV": 0.0, "lengths_Å": {"Si65–C70": 1.89, "C70–Cu53": 3.77}, "bonded_neighbours_Å": {"Cu53": "9 Cu at 2.46 to 2.56", "Si65": "C70 1.89, C74 1.89, C66 1.90, Cu57 2.57, Cu60 2.58, Cu61 2.60", "C70": "H73 1.09, H72 1.09, H71 1.10, Si65 1.89"}, "bader_charges_e": {"Cu53": -0.03, "Si65": 2.13, "C70": -0.72}, "work_function_eV": 3.96, "d_band_centres_from_the_fermi_level_eV": {"Cu53": -2.66}, "dipole_e_Å": 0.48}, {"state": "the path's start", "is": "a minimum", "energy_eV": 0.0, "lengths_Å": {"Si65–C70": 1.9, "C70–Cu53": 3.72}}, {"state": "the saddle", "is": "a saddle", "energy_eV": 1.09, "lengths_Å": {"Si65–C70": 2.74, "C70–Cu53": 2.4}, "imaginary_wavenumber_per_cm": 116, "bonded_neighbours_Å": {"Cu53": "9 Cu at 2.48 to 2.59", "Si65": "C74 1.88, C66 1.89, Cu61 2.24, Cu57 2.35, Cu60 2.71", "C70": "H72 1.09, H71 1.09, H73 1.12, Cu57 2.07"}, "bader_charges_e": {"Cu53": 0.08, "Si65": 1.77, "C70": -0.33}, "work_function_eV": 3.7, "dipole_e_Å": 0.61, "other_bonds_since_the_reactants": "Cu57–C70 formed"}, {"state": "the path's end", "is": "a minimum", "energy_eV": 0.73, "lengths_Å": {"Si65–C70": 4.35, "C70–Cu53": 2.17}, "bonded_neighbours_Å": {"Cu53": "C70 2.17, 9 Cu at 2.50 to 2.56", "Si65": "C66 1.89, C74 1.89, Cu61 2.29, Cu64 2.31, Cu60 2.74", "C70": "H72 1.10, H71 1.10, H73 1.10, Cu53 2.17, Cu56 2.22, Cu57 2.24"}, "bader_charges_e": {"Cu53": 0.13, "Si65": 1.66, "C70": -0.41}, "work_function_eV": 3.75, "dipole_e_Å": 0.58, "other_bonds_since_the_reactants": "Cu56–C70, Cu57–C70 and Cu64–Si65 formed, and Cu57–Si65 parted"}]}, "structures": {"about": "Positions in Å of the reacting groups and the atoms that hold them, with the vacuum along +z. The slab is periodic in its plane, so two bonded atoms may be printed a cell apart. The minima and saddles are r²SCAN+rVV10's.", "the path's start": "Cu53 2.49 5.80 12.11; Cu56 3.77 3.63 12.12; Cu57 5.06 5.81 12.21; Cu60 6.28 3.65 12.17; Cu61 7.51 5.81 12.19; Cu64 8.81 3.65 12.10; Si65 6.41 5.54 14.39; C66 7.35 6.98 15.19; C70 4.67 5.63 15.12; H71 4.78 5.72 16.21; H72 4.08 4.74 14.91; H73 4.10 6.50 14.77; C74 7.16 3.98 15.16", "the saddle": "Cu53 2.49 5.81 12.17; Cu56 3.76 3.59 12.10; Cu57 4.96 5.80 12.43; Cu60 6.30 3.64 12.13; Cu61 7.56 5.80 12.12; Cu64 8.82 3.66 12.13; Si65 6.57 5.48 14.10; C66 6.81 6.90 15.32; C70 3.83 5.68 14.16; H71 4.14 6.47 14.84; H72 3.91 4.71 14.66; H73 2.73 5.85 14.07; C74 6.48 3.97 15.23", "the path's end": "Cu53 2.50 5.79 12.18; Cu56 3.77 3.65 12.20; Cu57 5.01 5.82 12.22; Cu60 6.32 3.63 12.14; Cu61 7.51 5.84 12.17; Cu64 8.81 3.62 12.16; Si65 7.99 4.64 14.06; C66 9.24 5.39 15.26; C70 3.67 5.11 13.87; H71 4.52 5.65 14.31; H72 3.68 4.10 14.31; H73 2.76 5.59 14.27; C74 6.74 3.86 15.24"}, "run_times": ["search for the lowest product with the learned potential PET-MAD and D3(BJ), 2 runs (86 atoms): 416 to 444 s each on 16 vCPUs (AMD EPYC).", "first guesses at the step's saddles with the learned potential PET-MAD and D3(BJ), 2 runs (86 atoms): 296 to 346 s each on 16 vCPUs (AMD EPYC, Intel Xeon).", "relaxations with a learned potential, and not DFT, 2 runs (86 atoms): 29 to 57 s each on one shared H100.", "checks of the proposed structures with the learned potential PET-MAD and D3(BJ), 3 runs (86 atoms): 22 to 93 s each on 8 vCPUs (AMD EPYC, Intel Xeon).", "r²SCAN+rVV10 relaxation in our DFT code, with the learned potential PET-MAD choosing the steps, 9 runs (64 to 86 atoms): 60 to 331 s each on 16 vCPUs (AMD EPYC).", "r²SCAN+rVV10 single point in our DFT code, with a search for lower electronic states, 12 runs (64 to 86 atoms): 388 to 822 s each on 16 vCPUs (AMD EPYC).", "r²SCAN+rVV10 relaxation of a molecule in our DFT code, with the learned potential PET-MAD choosing the steps (22 atoms): 36 s on 8 vCPUs (AMD EPYC).", "r²SCAN+rVV10 single point of a molecule in our DFT code, with a search for lower electronic states (22 atoms): 35 s on 8 vCPUs (AMD EPYC).", "search for the step's paths with the learned potential PET-MAD and D3(BJ) (86 atoms): 2,876 s on 16 vCPUs (AMD EPYC).", "searches for saddles and their ends with a learned potential, and not DFT, 3 runs (86 atoms): 9 to 72 s each on one shared H100.", "turning groups about their bonds, with no energies: 3 s on 4 vCPUs (AMD EPYC).", "r²SCAN+rVV10 search for saddles and their ends in our DFT code, with the learned potential PET-MAD choosing the steps (86 atoms): 3,916 s on 16 vCPUs (AMD EPYC).", "rev-vdW-DF2 single point in our DFT code, with a search for lower electronic states (86 atoms): 562 s on 16 vCPUs (AMD EPYC).", "RPBE single point in our DFT code, with a search for lower electronic states (86 atoms): 248 s on 16 vCPUs (AMD EPYC).", "rev-vdW-DF2 single points on 2 structures in our DFT code, with a search for lower electronic states (86 atoms): 1,130 s on 16 vCPUs (AMD EPYC).", "RPBE single points on 2 structures in our DFT code, with a search for lower electronic states (86 atoms): 1,091 s on 16 vCPUs (AMD EPYC).", "r²SCAN+rVV10 force constants by finite differences in our DFT code, 3 runs (86 atoms): 4,019 to 5,408 s each on 16 vCPUs (AMD EPYC, Intel Xeon)."]}